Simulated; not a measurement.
{"formula": "Ba3Lu2O6", "space_group": "I4/mmm", "property": "band gap under pressure", "method": {"name": "r²SCAN, from cells of slightly less and more volume with the shape and atoms relaxed, at 0 K", "program": "dft", "known_error": "In our tests of r²SCAN on nine mostly stiff crystals without moments, the gap's dE/d ln V was on average 1.0 eV from the measured one and its dE/dP 7 meV per GPa, though a soft crystal's error per GPa can be many times that."}, "notes": ["The remaining notes are on the crystal's structure and ground state.", "The gap in r²SCAN is typically 20 to 30% too narrow, by our tests."], "caution": "Some of these results are doubtful; see the notes after them.", "structure": {"cell": {"a": 4.296, "c": 21.443}, "sites": [["Ba", "2a", 0, 0, 0], ["Ba", "4e", 0, 0, 0.1825], ["Lu", "4e", 0, 0, 0.3982], ["O", "4e", 0, 0, 0.3021], ["O", "8g", 0, 0.5, 0.0838]], "relaxed_in": "r²SCAN", "starting_structure": "a calculated one, made by putting other elements into a structure from the Materials Project or the Crystallography Open Database and relaxing it with the learned potential PET-OMat"}, "values": {"gap_slope_with_pressure_meV_per_GPa": -1.1, "gap_slope_with_log_volume_eV": 0.1, "least_direct_gap_slope_with_log_volume_eV": -2.63, "hydrostatic_bulk_modulus_GPa": 96.4}, "ground_state": {"method": "r²SCAN", "program": "dft", "energy_above_hull_meV_per_atom": 16, "band_gap_eV": 2.75, "magnetic_order": "none"}, "notes_on_the_results": {"notes": ["With 2% less and more volume (steps of 0.02 in ln V), and the shape and atoms relaxed, the pressure changes by +2.01 and −1.84 GPa, which is a bulk modulus of 96.4 GPa. Each 1% of volume changes a by 0.29% and c by 0.41%.", "The r²SCAN gap changes by −3 meV when squeezed and by +1 meV when stretched, so dE/d ln V is 0.10 eV and dE/dP is −1.1 meV per GPa. The two sides differ, so that slope is rough.", "The least direct gap changes by +54 meV when squeezed and by −52 meV when stretched, so its dE/d ln V is −2.63 eV and its dE/dP is 27.3 meV per GPa.", "A slope of under 1 eV in the volume is within the method's error, so even its sign is unsure."]}, "run_times": {"this_property": ["r²SCAN relaxation in a fixed cell, 5 runs (11 atoms, 243 k-points): from 6 s (2 steps) to 14 s (5 steps) on 16 vCPUs (AMD EPYC), summing to 49 s.", "r²SCAN single point with band energies, 3 runs (11 atoms, 64 k-points, bands at 28 k-points): 10 to 11 s each on 4 vCPUs (AMD EPYC), summing to 32 s.", "Together these used 15 vCPU-minutes."]}}